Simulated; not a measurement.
{"formula": "SrLa5Ag6", "space_group": "Cmmm", "property": "electric field gradients and quadrupole couplings", "method": {"name": "r²SCAN", "program": "dft", "known_error": "In our tests on 74 crystals, 83 quadrupole couplings of various elements lay typically 10% from the measured ones, and within 25% four times in five, though small ones can be far off."}, "caution": "Some of these results are doubtful; see the notes after them.", "structure": {"cell": {"a": 5.412, "b": 16.265, "c": 7.634}, "sites": [["Sr", "2a", 0, 0, 0], ["La", "2d", 0, 0, 0.5], ["La", "4i", 0, 0.3356, 0], ["La", "4j", 0, 0.3339, 0.5], ["Ag", "4l", 0, 0.5, 0.2613], ["Ag", "8n", 0, 0.1711, 0.2524]], "relaxed_in": "r²SCAN", "starting_structure": "a calculated one from the Alexandria database"}, "values": {"sites": null}, "ground_state": {"method": "r²SCAN", "program": "dft", "energy_above_hull_meV_per_atom": 14, "magnetic_order": "none"}, "notes_on_the_results": {"notes": ["The gradients are for atoms at rest. Vzz is the tensor's principal value of largest size, in 10²¹ V/m², and η its asymmetry. C_Q is the size of eQVzz/h, for ¹³⁹La, which has spin 7/2 and Q = +206 mb (Stone, IAEA, INDC(NDS)-0833, 2021). A site's number counts its element's sites in the structure's order. None is given as a value, since a gradient at La didn't settle.", "The gradient at La1 didn't settle, since its Vzz of about +0.76 changes by 0.19 on a coarser mesh of k-points.", "At La2, Vzz = +0.56 along c and η = 0.20, so ¹³⁹La has C_Q = 2.80 MHz and its highest NQR line at 0.597 MHz. A coarser mesh of k-points changes it by 5%.", "At La3, Vzz = −0.32 along b and η = 0.92, so ¹³⁹La has C_Q = 1.60 MHz and its highest NQR line at 0.313 MHz. A coarser mesh of k-points changes it by 9%.", "Vzz at other sites: Sr −0.39, Ag1 +0.45 (with η = 0.80, so of unsure sign), Ag2 +1.28 (with η = 0.85, so of unsure sign).", "At another element's site that isn't called unsure, a coarser mesh of k-points may change the gradient by up to a quarter, or by 0.04 × 10²¹ V/m² where it is small."]}, "run_times": {"this_property": ["r²SCAN single point with electric field gradients, 2 runs (12 atoms): 11 s (270 k-points) and 21 s (560 k-points) on 16 vCPUs (AMD EPYC)."]}}